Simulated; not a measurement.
{"formula": "Sc2ReB6", "space_group": "Pbam", "property": "Bader charges", "method": {"name": "r²SCAN, with Bader's analysis of the density", "program": "our DFT code", "known_error": "In our tests on over 100 crystals, our DFT code's and VASP's mean charges of an element differed by 0.01 e in the median, and by about 0.3 e at most, in perchlorates, where our DFT code's match a calculation with all the electrons."}, "notes": ["Sites are numbered by element in the order of the structure's list, and are given only where an element's atoms differ by 0.05 e or more.", "A Bader charge is not an oxidation state: in a salt it's usually smaller, and in an alloy it also counts how the atoms share the space.", "Our own script averages the atoms' charges, and gives any maximum of the density on a bond between two like atoms of a non-metal or metalloid to those atoms.", "Electrons between the atoms, as in an electride, count as an atom's unless the density has a maximum there.", "The values leave out spin–orbit coupling."], "values": {"mean_charges_e": {"Sc": 1.65, "Re": 0.23, "B": -0.59}, "charges_of_unlike_sites_e": {"Sc1": 1.59, "Sc2": 1.71, "B1": -0.58, "B2": -0.51, "B3": -0.69, "B4": -0.57, "B5": -0.58, "B6": -0.6}, "mean_basin_volumes_Å3": {"Sc": 9.3, "Re": 15.0, "B": 8.9}}, "structure": {"cell": {"a": 8.898, "b": 11.174, "c": 3.51}, "sites": [["Sc", "4g", 0.0563, 0.1294, 0], ["Sc", "4g", 0.1779, 0.4137, 0], ["Re", "4g", 0.1398, 0.68, 0], ["B", "4h", 0.0207, 0.2878, 0.5], ["B", "4h", 0.0531, 0.5653, 0.5], ["B", "4h", 0.0976, 0.973, 0.5], ["B", "4h", 0.13, 0.8177, 0.5], ["B", "4h", 0.2049, 0.2362, 0.5], ["B", "4h", 0.2468, 0.0787, 0.5]], "relaxed_in": "r²SCAN", "starting_structure": "a calculated one from the Materials Project"}, "ground_state": {"method": "r²SCAN", "program": "our DFT code", "energy_above_hull_meV_per_atom": 0, "magnetic_order": "none"}, "run_times": {"this_property": ["Our DFT code, r²SCAN single point with Bader charges (36 atoms, 240 k-points): 32 s on 16 vCPUs (AMD EPYC)."]}}